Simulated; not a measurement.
{"formula": "Tm2Te5O13", "space_group": "P-1", "property": "refractive index and optical absorption", "method": {"name": "r²SCAN+rVV10 by independent particles, moved to HSE06's gap, without excitons, local fields, phonons or spin–orbit coupling", "program": "our DFT code", "known_error": "We have no test with 4f electrons held in the core, and in our tests on 54 other crystals with direct gaps over 1.2 eV, it missed the refractive index measured below the gap by 3% on average."}, "notes": ["Local fields would lower the index and the absorption most for light polarised perpendicular to its layers. In our tests on four layered semiconductors, that index less the one within the layers was 0.2 to 0.6 too high, so a large birefringence may be half the real one, and a small one many times too small or of the wrong sign. If p, d or f levels of Te form a band edge, spin–orbit coupling mixes them, which can brighten a weak or forbidden transition, though not one that parity forbids, and can shrink the spread between polarisations. The 4f electrons of Tm are held in the core, so every transition from or to them is missing, and the real crystal can absorb light below these onsets.", "Coordinates of k are in the reciprocal axes of the conventional cell.", "The remaining notes are on the crystal's structure and ground state.", "Tm is calculated as trivalent, with its 4f electrons held in the core, so their moment and levels are left out. Its PAW file is pslibrary's, regenerated with an added f projector that was set by agreement with VASP.", "Tm's empty 4f level may really lie below the conduction band, and narrow the gap.", "The gap in r²SCAN+rVV10 is usually too narrow, unless a real 4f level lies inside it.", "The ground state's values with spin–orbit coupling are our DFT code's without it, plus the changes that VASP finds in r²SCAN, since our DFT code can't add it with our PAW files that hold 4f electrons in the core."], "structure": {"cell": {"a": 6.841, "b": 8.54, "c": 10.423, "alpha": 88.52, "beta": 86.6, "gamma": 74.87}, "sites": [["Tm", "2i", 0.0011, 0.2631, 0.2625], ["Tm", "2i", 0.4484, 0.4698, 0.3195], ["Te", "2i", 0.1272, 0.3481, 0.6048], ["Te", "2i", 0.1579, 0.8053, 0.1358], ["Te", "2i", 0.2724, 0.3962, 0.981], ["Te", "2i", 0.2915, 0.8803, 0.4704], ["Te", "2i", 0.4357, 0.9051, 0.8029], ["O", "2i", 0.0421, 0.3511, 0.065], ["O", "2i", 0.0579, 0.82, 0.5354], ["O", "2i", 0.0638, 0.2682, 0.7803], ["O", "2i", 0.0649, 0.0179, 0.1939], ["O", "2i", 0.1261, 0.4915, 0.3962], ["O", "2i", 0.2347, 0.4993, 0.6841], ["O", "2i", 0.3119, 0.7351, 0.7901], ["O", "2i", 0.3288, 0.2259, 0.2783], ["O", "2i", 0.3357, 0.7379, 0.2692], ["O", "2i", 0.337, 0.5132, 0.1156], ["O", "2i", 0.3442, 0.9851, 0.6232], ["O", "2i", 0.4592, 0.1919, 0.0172], ["O", "2i", 0.4675, 0.6715, 0.4984]], "relaxed_in": "r²SCAN+rVV10", "starting_structure": "a measured one from the Crystallography Open Database"}, "values": {"refractive_index_at_long_wavelengths": 2.09, "electronic_permittivity": 4.37, "refractive_index_at_589_nm": 2.15, "refractive_index_at_589_nm_by_polarisation": {"at 41° from c": 2.12, "at 22° from b": 2.15, "at 38° from a": 2.19}, "birefringence_at_long_wavelengths": 0.058, "birefringence_at_589_nm": 0.066, "abbe_number": 25, "onset_of_direct_absorption_at_1_per_μm_eV": 4.3, "onset_above_band_gap_eV": 0.14, "onset_of_direct_absorption_at_10_per_μm_eV": 4.48, "direct_absorption_at_589_nm_per_μm": 0, "efficiency_of_an_ideal_solar_cell_0.5_μm_thick_by_direct_absorption_percent": 0.0}, "ground_state": {"method": "r²SCAN+rVV10", "program": "our DFT code", "energy_above_hull_meV_per_atom": 3, "magnetic_order_without_4f_moments": "none"}, "notes_on_the_results": {"notes": ["Every transition is moved up by 0.78 eV, which makes the least direct gap 4.29 eV, as in HSE06. The band gap in HSE06 is 4.16 eV, and without phonons nothing is absorbed between the two.", "The transition across r²SCAN+rVV10's least direct gap, at a point near k = (0.48, 0.07, −0.07), is weak: its Kane energy 2|p|²/m is 0.40 eV, as a mean over polarisations. The first transition at that point whose mean Kane energy is 1 eV or more lies 0.94 eV higher.", "Some polarisation reaches 1 per μm at 4.29 eV, and at 4.47 eV all of them do, a spread of 0.18 eV. The first polarisation lies at 32° from c and the last at 26° from b, 84° apart.", "Up to 11 eV, the mean ε₂, smoothed by 0.1 eV, has a peak of 5.6 at 6.6 eV.", "The onsets share the error of HSE06's gap. In our tests on crystals other than halides to which it gave 4 to 6 eV, HSE06 missed 14 measured band gaps by 0.4 eV on average, nearly always too narrow, and 28 edges of absorption by as much, either way."]}, "run_times": {"this_property": ["Our DFT code, HSE06 single point with band energies (40 atoms, 12 k-points, bands at 9 k-points): 16 min on 16 vCPUs (Intel Xeon).", "Our DFT code, r²SCAN+rVV10 single point with independent-particle optics (40 atoms, 32 k-points, 16-point k-mesh for the optics, 323 bands, k·p interpolation between the k-points): 79 s on 16 vCPUs (AMD EPYC).", "Our DFT code, r²SCAN+rVV10 single point with independent-particle optics (40 atoms, 32 k-points, 1 k-point for the optics, 90 empty bands): 52 s on 16 vCPUs (AMD EPYC).", "Together these used 5.0 vCPU-hours."]}}